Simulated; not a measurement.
{"series": "Ions by the loss of Me from MMe3I, in the gas", "what_changes": "the central atom, M", "about": "These values are gathered from the members' own records, and the series may have further members that aren't given here. A pair of members is compared in the methods that have both. The methods disagree on it if two put it in opposite orders, each by more than any stated margin, and it's otherwise too close to tell if one is within that margin. Signs are counted likewise. A percentage is null where the mean size is within the margin. Agreement between methods doesn't show that they're right.", "quantities": [{"quantity": "the threshold at 0 K of dissociative attachment, with the electron on what is lost, in eV", "methods_and_checks": ["A threshold is the least energy that an electron has to bring for the parts at rest, with no barrier or resonance calculated, and a negative one means that the step gives out energy. Single points in PySCF, in a triple-zeta basis with diffuse functions (quadruple zeta for CCSD(T)), on ωB97X-D3(BJ) structures, with a shared spin–orbit shift and, unless the value is vertical, zero-point energy. A member may never have been made. Each ion has the lowest form that any start reached. Other isomers weren't searched for, and may lie lower. Thresholds of attachment aren't checked against measurements."], "members": [{"member": "e⁻ + SiMe3I → SiMe2I + CH3⁻", "ωB97M-V": 3.9, "PBE0-D3(BJ)": 3.8, "r²SCAN-D4": 3.68, "B2GP-PLYP-D3(BJ)": 3.83, "CCSD(T)": 3.82}, {"member": "e⁻ + GeMe3I → GeMe2I + CH3⁻", "ωB97M-V": 3.28, "PBE0-D3(BJ)": 3.31, "r²SCAN-D4": 3.18, "B2GP-PLYP-D3(BJ)": 3.34, "CCSD(T)": 3.33}, {"member": "e⁻ + SnMe3I → SnMe2I + CH3⁻", "ωB97M-V": 2.85, "PBE0-D3(BJ)": 2.87, "r²SCAN-D4": 2.72, "B2GP-PLYP-D3(BJ)": 2.87, "CCSD(T)": 2.87}], "agreement": {"margin": 0.05, "all methods": {"on_each_member's_sign": {"agree": 3, "disagree": 0}, "on_each_pair's_order": {"agree": 3, "disagree": 0}}, "PBE0-D3(BJ) against ωB97M-V": {"on_each_member's_sign": {"agree": 3, "disagree": 0}, "on_each_pair's_order": {"agree": 3, "disagree": 0}, "mean_difference": -0.0167, "mean_absolute_difference_as_percent_of_the_mean_size": 1.5, "mean_absolute_difference_in_changes_between_members_as_percent_of_their_mean_size": 12.4}, "r²SCAN-D4 against ωB97M-V": {"on_each_member's_sign": {"agree": 3, "disagree": 0}, "on_each_pair's_order": {"agree": 3, "disagree": 0}, "mean_difference": -0.15, "mean_absolute_difference_as_percent_of_the_mean_size": 4.5, "mean_absolute_difference_in_changes_between_members_as_percent_of_their_mean_size": 11.4}, "B2GP-PLYP-D3(BJ) against ωB97M-V": {"on_each_member's_sign": {"agree": 3, "disagree": 0}, "on_each_pair's_order": {"agree": 3, "disagree": 0}, "mean_difference": 0.00333, "mean_absolute_difference_as_percent_of_the_mean_size": 1.5, "mean_absolute_difference_in_changes_between_members_as_percent_of_their_mean_size": 12.4}, "CCSD(T) against ωB97M-V": {"on_each_member's_sign": {"agree": 3, "disagree": 0}, "on_each_pair's_order": {"agree": 3, "disagree": 0}, "mean_difference": -0.00333, "mean_absolute_difference_as_percent_of_the_mean_size": 1.5, "mean_absolute_difference_in_changes_between_members_as_percent_of_their_mean_size": 12.4}}}, {"quantity": "the threshold at 0 K of dissociative ionisation, in eV", "methods_and_checks": ["A threshold is the least energy that an electron has to bring for the parts at rest, with no barrier or resonance calculated, and a negative one means that the step gives out energy. Single points in PySCF, in a triple-zeta basis with diffuse functions (quadruple zeta for CCSD(T)), on ωB97X-D3(BJ) structures, with a shared spin–orbit shift and, unless the value is vertical, zero-point energy. A member may never have been made. Each ion has the lowest form that any start reached. Other isomers weren't searched for, and may lie lower. The check that follows covers only the members that are marked as within it. On 16 measured thresholds of dissociative ionisation (of halomethanes, three hydrides and three carbonyls), ωB97M-V is off by a mean of 0.25 eV (2.1%), which passes the limit of 3% that was set beforehand, as do its trends."], "members": [{"member": "e⁻ + SiMe3I → SiMe2I⁺ + CH3 + 2 e⁻", "ωB97M-V": 10.48, "PBE0-D3(BJ)": 10.4, "r²SCAN-D4": 10.26, "B2GP-PLYP-D3(BJ)": 10.36, "CCSD(T)": 10.52}, {"member": "e⁻ + GeMe3I → GeMe2I⁺ + CH3 + 2 e⁻", "ωB97M-V": 10.1, "PBE0-D3(BJ)": 10.01, "r²SCAN-D4": 9.89, "B2GP-PLYP-D3(BJ)": 10.01, "CCSD(T)": 10.16}, {"member": "e⁻ + SnMe3I → SnMe2I⁺ + CH3 + 2 e⁻", "ωB97M-V": 9.72, "PBE0-D3(BJ)": 9.58, "r²SCAN-D4": 9.46, "B2GP-PLYP-D3(BJ)": 9.58, "CCSD(T)": 9.73}], "agreement": {"margin": 0.05, "all methods": {"on_each_member's_sign": {"agree": 3, "disagree": 0}, "on_each_pair's_order": {"agree": 3, "disagree": 0}}, "PBE0-D3(BJ) against ωB97M-V": {"on_each_member's_sign": {"agree": 3, "disagree": 0}, "on_each_pair's_order": {"agree": 3, "disagree": 0}, "mean_difference": -0.103, "mean_absolute_difference_as_percent_of_the_mean_size": 1.0, "mean_absolute_difference_in_changes_between_members_as_percent_of_their_mean_size": 7.9}, "r²SCAN-D4 against ωB97M-V": {"on_each_member's_sign": {"agree": 3, "disagree": 0}, "on_each_pair's_order": {"agree": 3, "disagree": 0}, "mean_difference": -0.23, "mean_absolute_difference_as_percent_of_the_mean_size": 2.3, "mean_absolute_difference_in_changes_between_members_as_percent_of_their_mean_size": 6.6}, "B2GP-PLYP-D3(BJ) against ωB97M-V": {"on_each_member's_sign": {"agree": 3, "disagree": 0}, "on_each_pair's_order": {"agree": 3, "disagree": 0}, "mean_difference": -0.117, "mean_absolute_difference_as_percent_of_the_mean_size": 1.2, "mean_absolute_difference_in_changes_between_members_as_percent_of_their_mean_size": 6.6}, "CCSD(T) against ωB97M-V": {"on_each_member's_sign": {"agree": 3, "disagree": 0}, "on_each_pair's_order": {"agree": 3, "disagree": 0}, "mean_difference": 0.0367, "mean_absolute_difference_as_percent_of_the_mean_size": 0.4, "mean_absolute_difference_in_changes_between_members_as_percent_of_their_mean_size": 6.6}}}, {"quantity": "the threshold at 0 K of dissociative attachment, with the electron on what remains, in eV", "methods_and_checks": ["A threshold is the least energy that an electron has to bring for the parts at rest, with no barrier or resonance calculated, and a negative one means that the step gives out energy. Single points in PySCF, in a triple-zeta basis with diffuse functions (quadruple zeta for CCSD(T)), on ωB97X-D3(BJ) structures, with a shared spin–orbit shift and, unless the value is vertical, zero-point energy. A member may never have been made. Each ion has the lowest form that any start reached. Other isomers weren't searched for, and may lie lower. Thresholds of attachment aren't checked against measurements."], "members": [{"member": "e⁻ + SiMe3I → SiMe2I⁻ + CH3", "ωB97M-V": 2.05, "PBE0-D3(BJ)": 2.07, "r²SCAN-D4": 1.94, "B2GP-PLYP-D3(BJ)": 2.05, "CCSD(T)": 2.01}, {"member": "e⁻ + GeMe3I → GeMe2I⁻ + CH3", "ωB97M-V": 1.08, "PBE0-D3(BJ)": 1.13, "r²SCAN-D4": 0.94, "B2GP-PLYP-D3(BJ)": 1.12, "CCSD(T)": 1.11}, {"member": "e⁻ + SnMe3I → SnMe2I⁻ + CH3", "ωB97M-V": 0.45, "PBE0-D3(BJ)": 0.45, "r²SCAN-D4": 0.24, "B2GP-PLYP-D3(BJ)": 0.38, "CCSD(T)": 0.42}], "agreement": {"margin": 0.05, "all methods": {"on_each_member's_sign": {"agree": 3, "disagree": 0}, "on_each_pair's_order": {"agree": 3, "disagree": 0}}, "PBE0-D3(BJ) against ωB97M-V": {"on_each_member's_sign": {"agree": 3, "disagree": 0}, "on_each_pair's_order": {"agree": 3, "disagree": 0}, "mean_difference": 0.0233, "mean_absolute_difference_as_percent_of_the_mean_size": 2.0, "mean_absolute_difference_in_changes_between_members_as_percent_of_their_mean_size": 3.1}, "r²SCAN-D4 against ωB97M-V": {"on_each_member's_sign": {"agree": 3, "disagree": 0}, "on_each_pair's_order": {"agree": 3, "disagree": 0}, "mean_difference": -0.153, "mean_absolute_difference_as_percent_of_the_mean_size": 12.8, "mean_absolute_difference_in_changes_between_members_as_percent_of_their_mean_size": 6.3}, "B2GP-PLYP-D3(BJ) against ωB97M-V": {"on_each_member's_sign": {"agree": 3, "disagree": 0}, "on_each_pair's_order": {"agree": 3, "disagree": 0}, "mean_difference": -0.01, "mean_absolute_difference_as_percent_of_the_mean_size": 3.1, "mean_absolute_difference_in_changes_between_members_as_percent_of_their_mean_size": 6.9}, "CCSD(T) against ωB97M-V": {"on_each_member's_sign": {"agree": 3, "disagree": 0}, "on_each_pair's_order": {"agree": 3, "disagree": 0}, "mean_difference": -0.0133, "mean_absolute_difference_as_percent_of_the_mean_size": 2.8, "mean_absolute_difference_in_changes_between_members_as_percent_of_their_mean_size": 4.4}}}]}